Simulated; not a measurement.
{"conductor": "TaN (WC type)", "boundary": "(10-15) twin boundary", "disorientation_deg": 65, "series": ["The resistance of grain boundaries in TaN (WC type): twins by 180° on planes through [1-210]", "The resistance of the (10-15) twin boundary in WC type conductors"], "method": "Landauer transmission at zero bias between two semi-infinite perfect crystals, from plane-wave PAW DFT in our DFT code, in r²SCAN, PBEsol and LAK (the meta-GGA of Lebeda, Aschebrock and Kümmel), all on one structure. The junction's potential comes from a slab of 240 atoms, with about 25 Å or more of each crystal, k-points that span 57 Å or more, Fermi–Dirac occupations at 300 K and no search for lower electronic states. Each crystal's potential comes from a bulk run of its own. The plane waves fade out smoothly around 510 eV in r²SCAN, 480 eV in PBEsol and 570 eV in LAK. The conductance per area, G, is averaged over the electrons' energies at 300 K, with the atoms at rest, and is summed over 990 inequivalent k-points in r²SCAN, which the program refined. With G₁ and G₂ the perfect crystals' ballistic conductances, the specific resistance is 1/G − (1/G₁ + 1/G₂)/2, a formula that takes the arriving electrons' directions to be randomised. 1 fΩ m² is 10⁻¹⁵ Ω m². In r²SCAN, PBEsol and LAK we left out the program's second self-consistent run, at 300 K and on refined k-points.", "structure_found_by": "The clean boundary is flat, ordered and at 0 K. 4,393 trials on interatomic potentials, ranked by the learned potential PET-MAD, proposed its forms, at the crystal's own composition. r²SCAN relaxed the best in a periodic bicrystal, whose boundaries are about 13 Å apart, and this is the lowest that ended soundly, or the simplest that ties with it. It was then set between two perfect crystals at r²SCAN's lattice, which were held at the offset of that bicrystal's grains, and r²SCAN relaxed the 18 Å between them again, in a slab with about 7 Å or more of each.", "tests": "On 15 ordered grain boundaries in 11 conductors, 25 Å of each crystal in the slab changed the resistance by at most 0.5%. Relaxing a region about 10 Å thicker around each of those boundaries changed its resistance by at most 2%. As a second code, SIESTA with TBtrans repeated 200 of our smaller ordered boundaries in PBEsol, on the same structures and by the same formula. Of those, 95 had a guest, and 183 were drawn at random. It gave no result on 2 more. Our DFT code's whole resistance differed from SIESTA's by a median 1.3%, and by at most 20%.", "lab_check": "We found no usable measurement of the resistance of a boundary or fault in such a compound. On elemental metals' clean boundaries this method missed its lab check, as in earlier studies, since real polycrystals resisted up to several times as much.", "doubts": ["Some of these results are doubtful; see the notes after them."], "results": {"r²SCAN": {"specific_resistance_fOhm_m2": 76.8, "conductance_per_fOhm_m2": 0.008439, "perfect_crystal's_ballistic_conductance_per_fOhm_m2": 0.024, "percent_of_channels_reflected": 64.8, "program's_estimate_of_the_k_sum's_error_in_the_conductance_percent": 1.0}, "PBEsol": {"specific_resistance_fOhm_m2": 53.9, "conductance_per_fOhm_m2": 0.01183, "perfect_crystal's_ballistic_conductance_per_fOhm_m2": 0.0327, "percent_of_channels_reflected": 63.8, "program's_estimate_of_the_k_sum's_error_in_the_conductance_percent": 1.0}, "LAK": {"specific_resistance_fOhm_m2": 108, "conductance_per_fOhm_m2": 0.006193, "perfect_crystal's_ballistic_conductance_per_fOhm_m2": 0.0186, "percent_of_channels_reflected": 66.7, "program's_estimate_of_the_k_sum's_error_in_the_conductance_percent": 1.0}, "PBEsol+SOC": {"no_result": "It ran out of memory."}}, "range_across_methods_as_percent_of_their_mean": 67.8, "resistivity_that_one_such_boundary_across_a_line_every_10_nm_would_add_uOhm_cm": {"r²SCAN": 768, "PBEsol": 539, "LAK": 1080}, "copper_calculated_likewise": {"boundary": "Σ5 (210)[001] symmetric tilt boundary", "specific_resistance_fOhm_m2": {"r²SCAN": 0.142, "PBEsol": 0.14, "LAK": 0.146}, "this_boundary's_over_that": {"r²SCAN": 540, "PBEsol": 380, "LAK": 740}}, "the_boundary": {"about": "In r²SCAN, for the clean boundary in the periodic bicrystal. A bond joins unlike atoms within 2.78 Å. An atom is disturbed if its neighbours lie, as a root mean square, over a tenth of the shortest bond from their places in either grain.", "lattice_constants_A": [2.937, 2.937, 2.885], "energy_J_m2": 2.549, "excess_volume_A3_per_A2": 0.28, "repeat's_area_A2": 38.3, "the_boundary's_plane_is": "no mirror or glide plane", "disturbed_atoms_per_nm2": 44.4, "net_bonds_missing_per_nm2": 13.1, "shortest_distances_A": {"bicrystal": {"N–N": 2.48, "N–Ta": 2.08, "Ta–Ta": 2.76}, "bulk": {"N–N": 2.88, "N–Ta": 2.23, "Ta–Ta": 2.88}}}, "its_electrons": {"method": "r²SCAN", "percent_reflected_at_0.15_eV_below_the_Fermi_level_at_it_and_0.15_eV_above": [69, 63, 88], "least_and_most_Bader_charge_e": {"between_the_crystals": {"Ta": [1.12, 2.07], "N": [-1.78, -1.6]}, "in_the_lower_crystal": {"Ta": 1.66, "N": -1.66}}}, "structure": {"repeat_in_the_plane_A": [[2.9365, 0.0, 0.0], [1.4683, 13.0386, 0.0]], "lower_crystal": {"fills_the_heights_below_A": 3.368, "vectors_A": [[-2.9365, 0.0, 0.0], [1.4683, -13.0386, 0.0], [-1.4683, 2.4801, 0.5627]], "atoms_A": [["Ta", 1.468, 11.287, 6.415], ["N", 1.468, 12.622, 8.197]]}, "atoms_between_A": [["Ta", 1.468, 11.929, 3.596], ["N", 2.937, 5.821, 3.701], ["Ta", 1.468, 1.372, 4.167], ["N", 1.468, 8.298, 4.259], ["Ta", 2.937, 3.849, 4.733], ["N", 2.937, 10.78, 4.806], ["Ta", 1.468, 6.327, 5.295], ["N", 2.937, 0.23, 5.38], ["Ta", 2.937, 8.801, 5.853], ["N", 1.468, 2.707, 5.953], ["Ta", 1.468, 11.29, 6.389], ["N", 2.937, 5.185, 6.518], ["Ta", 1.468, 0.731, 6.987], ["N", 1.468, 7.664, 7.085], ["Ta", 2.937, 3.214, 7.556], ["N", 2.937, 10.132, 7.585], ["Ta", 1.468, 5.707, 8.112], ["N", 1.468, 12.628, 8.168], ["Ta", 2.937, 8.167, 8.706], ["N", 1.468, 2.061, 8.772], ["Ta", 1.468, 10.653, 9.146], ["N", 2.937, 4.568, 9.304], ["Ta", 1.468, 0.035, 9.834], ["N", 1.468, 7.07, 9.982], ["Ta", 2.937, 2.539, 10.354], ["N", 2.937, 9.549, 10.381], ["N", 1.468, 11.96, 10.804], ["Ta", 1.468, 5.108, 10.904], ["Ta", 2.937, 7.604, 11.656], ["N", 1.468, 1.399, 11.718], ["N", 2.937, 3.976, 11.86], ["Ta", 1.468, 10.194, 11.901], ["Ta", 1.468, 3.09, 13.073], ["N", 2.937, 9.22, 13.096], ["N", 1.468, 6.702, 13.237], ["Ta", 2.937, 0.546, 13.263], ["Ta", 2.937, 11.14, 14.137], ["N", 2.937, 4.016, 14.342], ["Ta", 1.468, 8.573, 14.522], ["N", 1.468, 1.601, 14.652], ["Ta", 2.937, 6.073, 14.932], ["N", 1.468, 12.234, 15.274], ["Ta", 1.468, 3.598, 15.79], ["N", 2.937, 9.706, 15.809], ["Ta", 2.937, 1.109, 16.256], ["N", 1.468, 7.203, 16.246], ["Ta", 2.937, 11.692, 16.857], ["N", 2.937, 4.758, 16.939], ["Ta", 1.468, 9.181, 17.363], ["N", 1.468, 2.25, 17.506], ["Ta", 2.937, 6.706, 17.881], ["N", 1.468, 12.828, 18.06], ["Ta", 1.468, 4.245, 18.53], ["N", 2.937, 10.328, 18.599], ["Ta", 2.937, 1.754, 19.084], ["N", 1.468, 7.848, 19.132], ["Ta", 2.937, 12.309, 19.648], ["N", 2.937, 5.393, 19.722], ["Ta", 1.468, 9.823, 20.191], ["N", 1.468, 2.902, 20.297], ["Ta", 2.937, 7.349, 20.743], ["N", 2.937, 0.418, 20.856], ["Ta", 1.468, 4.875, 21.324], ["N", 2.937, 10.972, 21.411]], "upper_crystal": {"fills_the_heights_above_A": 21.65, "vectors_A": [[2.9365, 0.0, 0.0], [-1.4683, 13.0386, 0.0], [1.4683, -2.4801, 0.5627]], "atoms_A": [["Ta", 2.937, 1.751, 19.071], ["N", 2.937, 0.417, 20.853]]}}, "notes_on_the_results": {"doubts": ["In r²SCAN, PBEsol and LAK: a crystal has few channels. ", "In the transmission's longer slab r²SCAN leaves a force of 0.11 eV/Å on a relaxed atom."]}, "run_times": ["r²SCAN relaxation between two leads, in our DFT code (112 atoms): 22 s on one H100.", "r²SCAN transmission in our DFT code (240 atoms): 485 s on one H100.", "PBEsol transmission in our DFT code (240 atoms): 399 s on one H100.", "LAK transmission in our DFT code (240 atoms): 487 s on one H100.", "transmission in our DFT code, with no result as it ran out of memory, 2 runs: 47 to 48 s each on one H100.", "PBEsol+SOC transmission in our DFT code, in which at least one calculation stopped for want of memory, 2 runs: 4 to 5 s each on 32 vCPUs (AMD EPYC, Intel Xeon)."]}